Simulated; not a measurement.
{"formula": "TlAg2InSe4", "space_group": "I-4", "property": "electric field gradients and quadrupole couplings", "method": {"name": "r²SCAN+rVV10", "program": "dft", "known_error": "These runs use's own PAW data, which differ from the ground state's."}, "notes": ["The gradients are for atoms at rest. Vzz is the tensor's principal value of largest size. A coupling is the size of eQVzz/h, for the isotope's tabulated quadrupole moment Q (Stone, IAEA, INDC(NDS)-0833, 2021). A site's number counts its element's sites in the structure's order.", "Spin–orbit coupling is left out, which can move the gradients at and beside Tl and In. In our tests it moved some heavy elements' by next to nothing, and Bi's in Bi₂Se₃ by over half.", "We haven't compared a gradient at Tl with measurement, so the known error doesn't cover it.", "The remaining notes are on the crystal's structure and ground state.", "r²SCAN+rVV10 puts Cu's and Ag's filled d levels too high, so such a compound's gap is typically 0.6 to 1.1 eV too narrow, and can close."], "caution": "Some of these results are doubtful; see the notes after them.", "values": {"sites": {"Tl": {"Vzz_1e21_V_per_m2": -1.29, "asymmetry": 0.0}, "Ag1": {"Vzz_1e21_V_per_m2": 1.05, "asymmetry": 0.0}, "Ag2": {"Vzz_1e21_V_per_m2": 2.19, "asymmetry": 0.0}, "In": {"Vzz_1e21_V_per_m2": 0.25, "asymmetry": 0.0, "Vzz_axis": "along c", "isotope": "115In", "quadrupole_coupling_size_MHz": 4.74, "highest_NQR_line_MHz": 0.791}, "Se": {"Vzz_1e21_V_per_m2": -18.1, "asymmetry": 0.76}}}, "structure": {"cell": {"a": 6.13, "c": 11.99}, "sites": [["Tl", "2a", 0, 0, 0], ["Ag", "2b", 0, 0, 0.5], ["Ag", "2c", 0, 0.5, 0.25], ["In", "2d", 0, 0.5, 0.75], ["Se", "8g", 0.2441, 0.2482, 0.6277]], "relaxed_in": "r²SCAN+rVV10", "starting_structure": "a calculated one from the Alexandria database"}, "ground_state": {"method": "r²SCAN+rVV10", "program": "dft", "energy_above_hull_meV_per_atom": 31, "magnetic_order": "none"}, "notes_on_the_results": {"notes": ["By Löwdin's projections in the DFT code, In's p orbital along the axis of Vzz holds 0.52 electrons, and the two across it 0.52 each on average. These counts move charge from anions to cations, so they compare only between sites with like neighbours, and to about 0.03 electron. In our tests an imbalance of under 0.2 electron followed the gradient poorly.", "At Tl, Ag1, Ag2 and Se, a coarser mesh of k-points may change the gradient by up to a quarter, or by 0.04 × 10²¹ V/m² where it is small."]}, "run_times": {"this_property": ["r²SCAN+rVV10 single point with electric field gradients (8 atoms, 2,000 k-points): 3.3 min on 4 vCPUs (Intel Xeon).", "r²SCAN+rVV10 single point with electric field gradients on a coarser k-mesh as a check (8 atoms, 864 k-points): 94 s on 4 vCPUs (Intel Xeon).", "r²SCAN+rVV10 single point (8 atoms, 200 k-points): 58 s on 4 vCPUs (Intel Xeon).", "Together these used 23 vCPU-minutes."]}}